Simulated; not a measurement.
{"formula": "Rb2KCuF6", "space_group": "I4/m", "property": "effective masses", "method": {"name": "r²SCAN without spin–orbit coupling or phonons, as the bare bands' conductivity masses, averaged over each edge's carriers at 300 K", "program": "The DFT code and BoltzTraP2 26.3.1"}, "notes": ["A carrier's mass is the harmonic mean over directions.", "The distance to the next band is the least at one k-point, among the states within 0.1 eV of the edge.", "The masses are averaged over magnetic domains.", "The moments are held in their order, which a real crystal may have lost at 300 K. Another order, even of nearly the same energy, can halve or double a heavy mass.", "Values are capped at 50 mₑ. A heavier mass is only rough, and the interpolation's noise can make it far too light.", "The remaining notes are on the crystal's structure and ground state.", "r²SCAN can choose the wrong magnetic order, or give one to a crystal that really has none."], "caution": "Some of these results are doubtful; see the notes after them.", "values": {"electron_mass_mₑ": "over 50", "electron_masses_by_direction_mₑ": {"in the ab plane": "over 50", "along c": "over 50"}, "electron_density_of_states_mass_mₑ": 29, "effective_density_of_conduction_states_at_300_K_per_cm3": 3.9e+21, "distance_to_the_next_conduction_band_of_its_spin_eV": 0.01, "hole_mass_mₑ": "over 50", "hole_masses_by_direction_mₑ": {"in the ab plane": "over 50", "along c": "over 50"}, "hole_density_of_states_mass_mₑ": 36, "effective_density_of_valence_states_at_300_K_per_cm3": 5.5e+21, "distance_to_the_next_valence_band_of_its_spin_eV": 0.0}, "structure": {"cell": {"a": 6.181, "c": 8.779}, "sites": [["Rb", "4d", 0, 0.5, 0.25], ["K", "2a", 0, 0, 0], ["Cu", "2b", 0, 0, 0.5], ["F", "4e", 0, 0, 0.2844], ["F", "8h", 0.2633, 0.3061, 0]], "relaxed_in": "r²SCAN", "starting_structure": "a calculated one from the Alexandria database"}, "ground_state": {"method": "r²SCAN", "program": "dft", "energy_above_hull_meV_per_atom": 0, "magnetic_order": "antiferromagnetic"}, "notes_on_the_results": {"notes": ["Electrons: 140 mₑ in the ab plane and 95 along c, with a harmonic mean of 120. Their density-of-states mass, with all bands and valleys, is 29.0 mₑ. At the edge's own wavevector, the next band of its spin lies 0.05 eV higher. Among the states within 0.1 eV of the edge, that vertical distance falls to about 0.01 eV.", "Holes: 130 mₑ in the ab plane and 100 along c, with a harmonic mean of 120. Their density-of-states mass, with all bands and valleys, is 36.3 mₑ. At the edge's own wavevector, the next band of its spin lies 0.01 eV lower. Among the states within 0.1 eV of the edge, that vertical distance falls to zero.", "The gap of these bands, 2.34 eV, is well under HSE06's, 4.38, but HSE06 can overstate the gaps of such compounds, so either may be the nearer.", "The magnetic cell is twice as large as the crystal's primitive cell. That folds the bands, so the next band can be the same one, brought from another wavevector.", "The remaining notes are on the crystal's structure and ground state.", "Without a U, the gap in r²SCAN of a compound with moments on an open d shell can be several times too narrow."], "on_the_method": {"known_error": "We have no test on magnets or on bands as narrow as its electrons' and holes', whose masses depend strongly on the functional, and whose real carriers often hop as small polarons."}}, "run_times": {"this_property": ["r²SCAN single point with band energies, 4 runs (20 atoms, 108 k-points, spin-polarised): from 36 s (bands at 85 k-points) to 64 s (bands at 320 k-points) on 16 vCPUs, summing to 3.5 min.", "BoltzTraP2, band interpolation and Boltzmann transport (20 atoms, 8 bands, 85 irreducible k-points): 4 s on 4 vCPUs (Intel Xeon).", "Together these used 56 vCPU-minutes."]}}